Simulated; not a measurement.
{"formula": "Tl2CeScSe4", "space_group": "P2/m", "property": "effective masses", "method": {"name": "r²SCAN+rVV10 without spin–orbit coupling or phonons, as the bare bands' conductivity masses, averaged over each edge's carriers at 300 K", "program": "The DFT code and BoltzTraP2 26.3.1", "known_error": "We have no test on magnets or on bands as narrow as its holes', whose masses depend strongly on the functional, and whose real carriers often hop as small polarons."}, "notes": ["A carrier's mass is the harmonic mean over directions.", "The distance to the next band is the least at one k-point, among the states within 0.1 eV of the edge.", "A density-of-states mass is that of one band with both spins which would hold as many carriers.", "Spin–orbit coupling on its heavy atoms can change the masses markedly.", "The moments are held in their order, which a real crystal may have lost at 300 K. Another order, even of nearly the same energy, can halve or double a heavy mass.", "Values are capped at 50 mₑ. A heavier mass is only rough, and the interpolation's noise can make it far too light.", "Coordinates of k are in the reciprocal axes of the conventional cell.", "The remaining notes are on the crystal's structure and ground state.", "r²SCAN leaves the 4f electron of trivalent Ce at the Fermi level, which can make an insulator a metal. A partly filled 4f shell has several states in r²SCAN, and a calculation can end in one that is up to 0.1 eV per atom above the lowest.", "The ground state leaves out spin–orbit coupling, which may narrow or close its gap.", "Beside the open 4f shell of trivalent Ce, Eu or Yb, the gap in r²SCAN+rVV10 usually opens at the 4f levels, and was 4 to 8 times too narrow in our tests on five oxides.", "r²SCAN+rVV10 can choose the wrong magnetic order, or give one to a crystal that really has none."], "caution": "Some of these results are doubtful; see the notes after them.", "values": {"electron_mass_mₑ": 1.3, "electron_masses_by_direction_mₑ": {"along a": 0.8, "along b": 0.93, "normal to the ab plane": 25}, "electron_density_of_states_mass_mₑ": 1.4, "effective_density_of_conduction_states_at_300_K_per_cm3": 4e+19, "conduction_bottom_at": "zone-boundary point k = (0.5, 0.5, 0)", "distance_to_the_next_conduction_band_of_its_spin_eV": 0.03, "distance_to_the_conduction_bottom_of_the_other_spin_eV": 0.06, "hole_mass_mₑ": 44, "hole_masses_by_direction_mₑ": {"along b": 20, "at 16° from the normal to the ab plane": "over 50", "at 16° from a": "over 50"}, "hole_density_of_states_mass_mₑ": 12, "effective_density_of_valence_states_at_300_K_per_cm3": 1.1e+21, "valence_top_at": "zone-boundary point k = (0.5, 0.5, 0)", "distance_to_the_next_valence_band_of_its_spin_eV": 0.51, "distance_to_the_valence_top_of_the_other_spin_eV": 0.5}, "structure": {"cell": {"a": 7.178, "b": 4.129, "c": 8, "beta": 107.09}, "sites": [["Tl", "1a", 0, 0, 0], ["Tl", "1e", 0.5, 0.5, 0], ["Ce", "1f", 0, 0.5, 0.5], ["Sc", "1g", 0.5, 0, 0.5], ["Se", "2m", 0.2568, 0, 0.7083], ["Se", "2n", 0.2855, 0.5, 0.3005]], "relaxed_in": "r²SCAN+rVV10", "starting_structure": "a calculated one from the Alexandria database"}, "ground_state": {"method": "r²SCAN+rVV10", "program": "dft", "energy_above_hull_meV_per_atom": 27, "magnetic_order": "ferromagnetic", "kind_of_order_is_decided_in_this_method": false}, "notes_on_the_results": {"notes": ["Holes, whose edge lies at the zone-boundary point k = (0.5, 0.5, 0): 20.5 mₑ along b, 79 at 16° from the normal to the ab plane and 170 at 16° from a, with a harmonic mean of 44.4. Their density-of-states mass, that of one band with both spins which would hold as many carriers as all their valleys do, is 12.3 mₑ. At the edge's own wavevector, the next band of its spin lies 1.16 eV lower. Among the states within 0.1 eV of the edge, that vertical distance falls to about 0.51 eV. The other spin's edge lies about 0.50 eV lower.", "HSE06 puts the valence top at zone-boundary point k = (0, 0, 0.5), so the holes' masses may differ from these.", "The gap of these bands, 0.59 eV, is well under HSE06's, 1.40, so their edges may be other states than the real ones, or have other shapes.", "The conduction band may be cerium's 4f, which r²SCAN misplaces.", "The remaining notes are on the crystal's structure and ground state.", "The magnetic order is undecided, since the lowest states are too close to rank with confidence.", "The magnetic order is in doubt, since the runs that ranked the orders may have filled the orbitals differently."]}, "run_times": {"this_property": ["r²SCAN+rVV10 single point with band energies, 6 runs (8 atoms, 168 k-points, spin-polarised): from 80 s (bands at 254 k-points) to 2.6 min (bands at 72 k-points) on 16 vCPUs, summing to 10 min.", "BoltzTraP2, band interpolation and Boltzmann transport (8 atoms, 9 bands, 578 irreducible k-points): 6 s on 4 vCPUs (Intel Xeon).", "Together these used 2.7 vCPU-hours."]}}